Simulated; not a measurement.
{"formula": "WFe3Pd12", "space_group": "P4/mmm", "property": "altermagnetism and spin splitting", "method": {"name": "r²SCAN", "program": "dft", "known_error": "Its classing of a given order agreed with a second analysis for all 137 antiferromagnets in our tests, so it is as sure as the calculated order and structure."}, "notes": ["In the calculated order, spins are parallel out to 3.77 Å, and opposed in half of the Fe1–Fe1 pairs at 3.86 Å and in half of the Fe2–Fe2 pairs at 3.86 Å. An element's sites are numbered as they come in the structure. The real crystal's pattern can be another.", "The values leave out spin–orbit coupling.", "The remaining notes are on the crystal's structure and ground state.", "r²SCAN puts the magnetic metals Cr, Fe and Co too low in energy beside many of their compounds, so one that has been made can seem unstable, most of all where that element is among its competing phases.", "r²SCAN can give a metal moments that are too large, or that the real one lacks, and can choose the wrong order."], "caution": "The crystal's structure or ground state is in some doubt; see the notes after the results.", "structure": {"cell": {"a": 3.865, "c": 15.591}, "sites": [["W", "1a", 0, 0, 0], ["Fe", "1b", 0, 0, 0.5], ["Fe", "2g", 0, 0, 0.2581], ["Pd", "1c", 0.5, 0.5, 0], ["Pd", "1d", 0.5, 0.5, 0.5], ["Pd", "2h", 0.5, 0.5, 0.2486], ["Pd", "4i", 0, 0.5, 0.1224], ["Pd", "4i", 0, 0.5, 0.3747]], "relaxed_in": "r²SCAN", "starting_structure": "a calculated one from the Alexandria database"}, "values": {"is_altermagnet": false, "largest_spin_moment_within_a_sphere_μB": 3.65}, "ground_state": {"method": "r²SCAN", "program": "dft", "energy_above_hull_meV_per_atom": 31, "magnetic_order": "antiferromagnetic"}, "notes_on_the_results": {"notes": ["It isn't an altermagnet, since a translation takes one spin's atoms to the other's, which makes the two spins' bands the same at every k-point. None of the orders that were searched is one.", "The remaining notes are on the crystal's structure and ground state.", "In its magnetic order, a distortion strains the crystal by up to 0.4%, which is averaged out in the structure that is given."]}}